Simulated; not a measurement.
{"formula": "CaGeN2", "space_group": "I-42d", "property": "effective masses", "method": {"name": "r²SCAN without spin–orbit coupling or phonons, as the bare bands' conductivity masses, averaged over each edge's carriers at 300 K", "program": "The DFT code and BoltzTraP2 26.3.1", "known_error": "In our tests against HSE06 with spin–orbit coupling, r²SCAN's mean masses were 8% off for the electrons of 12 semiconductors and 13% off for the holes of nine, which were mostly too light."}, "notes": ["A carrier's mass is the harmonic mean over directions.", "The distance to the next band is the least at one k-point, among the states within 0.1 eV of the edge.", "The remaining notes are on the crystal's structure and ground state.", "The gap in r²SCAN is typically 20 to 30% too narrow, by our tests."], "values": {"electron_mass_mₑ": 0.33, "electron_masses_by_direction_mₑ": {"in the ab plane": 0.35, "along c": 0.29}, "electron_density_of_states_mass_mₑ": 0.32, "effective_density_of_conduction_states_at_300_K_per_cm3": 4.6e+18, "conduction_bottom_at": "Γ", "distance_to_the_next_conduction_band_eV": 1.14, "hole_mass_mₑ": 0.98, "hole_masses_by_direction_mₑ": {"in the ab plane": 2.0, "along c": 0.49}, "hole_density_of_states_mass_mₑ": 1.2, "effective_density_of_valence_states_at_300_K_per_cm3": 3.2e+19, "valence_top_at": "Γ", "distance_to_the_next_valence_band_eV": 0.61}, "structure": {"cell": {"a": 5.419, "c": 7.158}, "sites": [["Ca", "4a", 0, 0, 0], ["Ge", "4b", 0, 0, 0.5], ["N", "8d", 0.3295, 0.25, 0.125]], "relaxed_in": "r²SCAN", "starting_structure": "a calculated one from the Materials Project"}, "ground_state": {"method": "r²SCAN", "program": "dft", "energy_above_hull_meV_per_atom": 0, "magnetic_order": "none"}, "run_times": {"this_property": ["r²SCAN single point with band energies, 4 runs (8 atoms, 5×5×5 k-mesh): from 6 s (bands at 59 k-points) to 15 s (bands at 117 k-points) on 4 vCPUs, summing to 35 s.", "r²SCAN single point with band energies, 2 runs (8 atoms, 5×5×5 k-mesh, bands at 320 k-points): 5 to 8 s each on 16 vCPUs (AMD EPYC).", "BoltzTraP2, band interpolation and Boltzmann transport (8 atoms, 3 bands, 282 irreducible k-points): 14 s on 4 vCPUs (Intel Xeon).", "Together these used 6.7 vCPU-minutes."]}}